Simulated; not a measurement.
{"formula": "Sr2MnSnO6", "space_group": "P4/mmm", "property": "magnetocrystalline anisotropy and orbital moments", "method": {"name": "r²SCAN with spin–orbit coupling, in the projected form, by second variation", "program": "dft", "known_error": "On insulators with first-row d³ or high-spin d⁵ ions in our tests, it missed the measured anisotropy by up to 0.35 meV per magnetic atom. On eight of those in the DFT code, second variation missed by up to 0.13 meV, which was half of that crystal's measured value, and gave the wrong sign for one with a tiny anisotropy. r²SCAN has no unique form for spins that can tilt. On 60 random magnets with small cells, in the DFT code but with older PAW data and coarser k-meshes, the spin–orbit part in its multicollinear form, which we trust less, differed from the projected form's by a median of 21%, and had the other sign for 6. In the projected form, second variation came within 10% of self-consistent runs for 56 of the 58 of those that had both."}, "notes": ["In the calculated order, spins are opposed in all of the Mn–Mn pairs at 3.94 Å and in none at 5.57 Å. The real crystal's pattern can be another.", "The anisotropy is for 0 K, and includes the dipolar energy. We haven't tested the orbital moments against measurements.", "An element's sites are numbered as they come in the structure.", "The remaining notes are on the crystal's structure and ground state.", "In our tests on oxides, the gap in r²SCAN with a U missed measured ones by 0.5 eV on average, and was about as often too wide as too narrow.", "r²SCAN+U can choose the wrong magnetic order, or give one to a crystal that really has none."], "caution": "Some of these results are doubtful; see the notes after them.", "structure": {"cell": {"a": 3.942, "c": 7.879}, "sites": [["Sr", "2g", 0, 0, 0.2349], ["Mn", "1c", 0.5, 0.5, 0], ["Sn", "1d", 0.5, 0.5, 0.5], ["O", "2e", 0, 0.5, 0.5], ["O", "2f", 0, 0.5, 0], ["O", "2h", 0.5, 0.5, 0.2367]], "relaxed_in": "r²SCAN+U (U = 1.7 eV on Mn)", "starting_structure": "a calculated one from the Alexandria database"}, "values": {"anisotropy_constant_MJ_per_m3": -0.015, "anisotropy_energy_meV_per_magnetic_atom": -0.011, "easy_plane_at_right_angles_to": "c", "direction_is_clear_of_the_known_error": false, "orbital_moments_μB": {"spins along c": {"Mn": -0.017, "O3": 0.0}, "spins along a": {"Mn": -0.016, "O3": 0.002}}}, "ground_state": {"method": "r²SCAN+U", "program": "dft", "energy_above_hull_meV_per_atom": 62, "magnetic_order": "antiferromagnetic"}, "notes_on_the_results": {"notes": ["Spin–orbit coupling is added to the collinear state by second variation. In r²SCAN the spin moments within atomic spheres are Mn ±2.44, O3 ±0.05 μB. This calculation leaves out the U, so its moments and gap differ from the ground state's. Without spin–orbit coupling, and on a rough k-mesh, the gap is about 0.8 eV.", "The spins come out lying in the plane at right angles to c. Along c they cost 0.0112 meV per magnetic atom more, so K = −0.0146 MJ/m³, to within about 0.0003 from the k-points and their smearing. K is less than semilocal functionals usually miss by in an insulator, so which direction is easier isn't settled.", "In meV per magnetic atom, the energy along a less that along c is made of −0.0319 from spin–orbit coupling in second variation and +0.0207 from the dipolar fields between the atoms (without a sample's shape). Half the change in each element's spin–orbit energy is Sr +0.0004, Mn −0.0153, Sn −0.0051, O −0.0110. That splits what two elements cause together equally between them, and would add up to the first part if second order were exact.", "Orbital moments are means over a site's atoms, projected on orthogonalised (Löwdin) atomic orbitals, in second variation, and positive where parallel to the atom's spin.", "The dipolar part is summed over the spin density of the run without spin–orbit coupling. It leaves out each atom's field on itself, taking an atom to be all the points that lie nearest to it. With touching spheres as the atoms, it would be +0.0160 meV per magnetic atom, in place of +0.0207.", "In its projected form, r²SCAN sees the spin density only along the direction that is being tested, so a tilt of the spins away from that direction has no exchange field.", "The finest k-mesh has 600 points, with a smearing of 0.05 eV. The directions are compared by their free energies at that smearing. The PAW data and the cutoff, of 594 eV, are the defaults of the DFT code.", "The remaining notes are on the crystal's structure and ground state.", "Another structure of this formula, one from the Materials Project in space group Fm-3m, lies 20 meV per atom below the crystal."]}, "run_times": {"this_property": ["r²SCAN single point (20 atoms, 75 k-points, spin-polarised): 35 s on 4 vCPUs (Intel Xeon).", "NumPy and SciPy, dipolar sum over the spin density: 27 s on 4 vCPUs (Intel Xeon).", "r²SCAN single point with force-theorem magnetic anisotropy, continued from the converged state (20 atoms, 75 k-points, 600-point k-mesh for the non-self-consistent bands, spin-polarised): 3.6 min on 4 vCPUs (Intel Xeon).", "Together these used 19 vCPU-minutes."]}}